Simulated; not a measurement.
{"material": "ZrO2 with Gd on 6.25% of the cation sites and compensating vacancies on 1.56% of the O sites, as a (111) film at +3% biaxial strain", "series": ["Fluorite oxides with 2 Gd on cation sites and 1 anion vacancy, in a cell of 32 formula units, as a (111) film at +3% strain: the host changes", "ZrO2 with 2 X on cation sites and 1 anion vacancy, in a cell of 32 formula units, as a (111) film at +3% strain: the element X changes", "ZrO2 with 2 Gd on cation sites and 1 anion vacancy, in a cell of 32 formula units, as a (111) film: the strain changes"], "method": "Plane-wave PAW DFT in our DFT code, with static nuclei, in a neutral periodic cell of 32 formula units, Zr30Gd2O63. Structures were searched with the learned potential PET-MAD, which also proposed the steps, and relaxed on r²SCAN+rVV10's forces at the k-point (¼, ¼, ¼). Values in r²SCAN, PBEsol and LDA are each relaxed again in that functional, on its own lattice, and HSE06's are single points on the r²SCAN+rVV10 structures. Energies, gaps and charges are taken on four k-points that include Γ, after a search for lower electronic states, which also tries spin in the main method, and in the others if the gap is narrow. A gap is between the last filled and the first empty level there, a defect's included. The smooth cutoff is centred at 570 eV, or 510 eV in HSE06. The film is a bulk cell with no surfaces, whose plane is held at this strain from the same composition's stress-free polar phase (positive is tensile). It can stretch and shear out of that plane. The polar phase's long axis is a, its polar and spacer layers alternate along b, and its polar axis is c. Space groups are those of the pure oxides. Each phase was tested for a plateau by relaxing its atoms further, towards 0.001 eV/Å, and then its cell if they moved, and any fall of over 0.5 meV per formula unit was kept. The cations are in one fixed quasi-random arrangement. The 4f shell of Gd is held in the core. Coordinations are Hoppe's effective ones, with their weighted bond lengths. PET-MAD tried each compensating vacancy or guest anion on each site in turn, separately in each stress-free phase. The search for the tetragonal phase leans against forms in which Hf and Zr lose their eighth bond, and of two searches for a sevenfold phase, one that keeps it whole is preferred to one that half collapses. Each rival phase is clamped to the same plane, in the lowest of the orientations that fit it best. The polar phase has the film's named orientation, and is listed again in its own lowest one, which is the fair match for its rivals. Lattices are in the first one's axes. The orientations that are tried follow the pure phase's shape and symmetry, so with dopants or vacancies an untried one can lie lower. The other methods keep the main one's orientations, which needn't be their lowest, as the functionals differ in how far they favour a denser one. A phase that wasn't found may last in an orientation that fits less well. Two cells' levels are lined up by the mean electrostatic potential at their O atoms. There is no vibrational, surface or interface energy.", "known_errors": ["The checks against measurements give mean differences, for r²SCAN+rVV10 unless another method is named. Our marks were set beforehand. A value's is in brackets, and changes between compositions or stresses have to be within 50% of their size, with 80% going the right way.", "The polar phase's lattice constants, against measured ones of HfO2 with Ce, Y or Zr and of ZrO2: 0.6% off on 16 values (mark 1%). This met our marks.", "The HSE06 gap, against a film of Hf0.5Zr0.5O2: 6% too high on 1 value (mark 10%). This met our marks.", "The tetragonal phase's energy over the monoclinic's at 0 K, against the heats of that change in hot HfO2 and ZrO2: 28% too high on 2 values (mark 30%); the change is 98% off. This missed our marks.", "Whether the dopants with which one lab found a high remanent polarisation (Y, La, Sr, Ba, Nd, Sm and Er) favour polar over monoclinic HfO2, at 6.25%, more than those with a low one (Al, Ga, In, Mg, Co and Ni): 42 of 42 pairs go the right way. This met our marks. The order within either group wasn't tested.", "Which way HfO2's phases move with more Y, Sr, Ba, Mg or Ce, against experiment: 5 of 6 go the right way. This met our marks. The wrong one is Mg's.", "Other dopants weren't checked, nor the effects of vacancies or strain.", "VASP's r²SCAN+rVV10 differs by 6% on 23 energies (of 36 meV per formula unit on average).", "In undoped crystals, on 33 energies (of 47 meV per formula unit on average), the differences from the RPA are 6% for r²SCAN+rVV10, 33% for r²SCAN, 13% for PBEsol, 35% for LDA and 50% for HSE06.", "A doped cell's stress-free phases are searched twice, the second time harder. So a lower form may remain.", "Another quasi-random arrangement of the dopants changed 84 energies between phases by 24% on average, and 28 meV per formula unit at most."], "doubts": ["Some of these results are doubtful; see the notes after them."], "energy_over_the_monoclinic_phase_meV_per_formula_unit": {"antipolar orthorhombic (Pbca)": {"r²SCAN+rVV10": 24.2, "r²SCAN": 33.1, "PBEsol": 34.5, "LDA": 26.0, "HSE06": 38.1, "methods_agree_on_the_sign": "yes"}, "tetragonal (P4₂/nmc)": {"r²SCAN+rVV10": 9.2, "r²SCAN": 14.8, "PBEsol": 16.9, "LDA": 4.7, "HSE06": 16.3, "methods_agree_on_the_sign": "yes"}}, "lowest_of_these": {"r²SCAN+rVV10": "monoclinic", "r²SCAN": "monoclinic", "PBEsol": "monoclinic", "LDA": "monoclinic", "HSE06": "monoclinic"}, "phases": {"polar orthorhombic (Pca2₁)": {"search": "PET-MAD relaxed 17 starts, of which 16 kept this phase, and r²SCAN+rVV10 refined 1.", "not_found": "In r²SCAN+rVV10 it relaxed to a structure nearer to the tetragonal phase. It ended 0.28 Å rms from the pure tetragonal phase, with 0 atoms over 0.7 Å from its sites, and 22% of the way to the monoclinic phase. That end lies at +11.2 meV per formula unit from the monoclinic phase."}, "monoclinic (P2₁/c)": {"search": "PET-MAD relaxed 19 starts, of which 19 kept this phase, and r²SCAN+rVV10 refined 3.", "r²SCAN+rVV10": {"a_b_c_A": [5.184, 5.373, 5.04], "angles_deg": [91.1, 95.6, 91.3], "volume_per_cation_site_A3": 34.91, "by_element": {"Gd": {"coordination": 6.8, "bond_A": 2.302, "bader_charge_e": 2.2}, "Zr": {"coordination": 6.6, "bond_A": 2.141, "bader_charge_e": 2.67}, "O": {"coordination": 3.3, "bond_A": 2.145, "bader_charge_e": -1.34}}, "mean_stress_in_the_plane_GPa": 0.4}, "r²SCAN": {"a_b_c_A": [5.206, 5.381, 5.053], "angles_deg": [91.2, 95.5, 91.3]}, "PBEsol": {"a_b_c_A": [5.172, 5.364, 5.023], "angles_deg": [91.1, 95.7, 91.2]}, "LDA": {"a_b_c_A": [5.122, 5.331, 4.984], "angles_deg": [91.1, 95.7, 91.2]}, "gap_eV": {"r²SCAN+rVV10": 4.12, "r²SCAN": 4.2, "PBEsol": 3.67, "LDA": 3.61, "HSE06": 5.24}, "lowest_sites_found": [{"what": "anion vacancy", "bonded_sites": ["Zr", "Zr", "Zr"], "nearest_dopant_A": 3.5}]}, "antipolar orthorhombic (Pbca)": {"search": "PET-MAD relaxed 22 starts, of which 22 kept this phase, and r²SCAN+rVV10 refined 4.", "r²SCAN+rVV10": {"a_b_c_A": [5.327, 5.152, 5.154], "angles_deg": [92.4, 92.6, 92.2], "volume_per_cation_site_A3": 35.27, "by_element": {"Gd": {"coordination": 7.0, "bond_A": 2.357, "bader_charge_e": 2.22}, "Zr": {"coordination": 6.6, "bond_A": 2.158, "bader_charge_e": 2.69}, "O": {"coordination": 3.3, "bond_A": 2.165, "bader_charge_e": -1.35}}, "mean_stress_in_the_plane_GPa": 8.6}, "r²SCAN": {"a_b_c_A": [5.339, 5.165, 5.167], "angles_deg": [92.4, 92.6, 92.2]}, "PBEsol": {"a_b_c_A": [5.311, 5.142, 5.139], "angles_deg": [92.4, 92.6, 92.2]}, "LDA": {"a_b_c_A": [5.266, 5.107, 5.1], "angles_deg": [92.4, 92.6, 92.2]}, "gap_eV": {"r²SCAN+rVV10": 4.15, "r²SCAN": 4.15, "PBEsol": 3.64, "LDA": 3.65, "HSE06": 5.25}, "lowest_sites_found": [{"what": "anion vacancy", "bonded_sites": ["Zr", "Zr", "Zr", "Zr"], "nearest_dopant_A": 4.1}]}, "tetragonal (P4₂/nmc)": {"search": "PET-MAD relaxed 27 starts, of which 27 kept this phase, and r²SCAN+rVV10 refined 4.", "r²SCAN+rVV10": {"a_b_c_A": [5.276, 5.156, 5.162], "angles_deg": [92.3, 93.1, 92.7], "volume_per_cation_site_A3": 34.99, "by_element": {"Gd": {"coordination": 7.6, "bond_A": 2.361, "bader_charge_e": 2.23}, "Zr": {"coordination": 6.3, "bond_A": 2.144, "bader_charge_e": 2.69}, "O": {"coordination": 3.2, "bond_A": 2.154, "bader_charge_e": -1.35}}, "mean_stress_in_the_plane_GPa": 4.8, "rms_shift_from_the_pure_phase_A": 0.25, "share_of_Hf_and_Zr_with_eight_bonds_of_those_that_vacancies_allow": 0.27}, "r²SCAN": {"a_b_c_A": [5.294, 5.171, 5.173], "angles_deg": [92.2, 93.1, 92.6]}, "PBEsol": {"a_b_c_A": [5.257, 5.144, 5.15], "angles_deg": [92.2, 93.1, 92.8]}, "LDA": {"a_b_c_A": [5.207, 5.106, 5.113], "angles_deg": [92.3, 93.1, 92.9]}, "gap_eV": {"r²SCAN+rVV10": 4.41, "r²SCAN": 4.43, "PBEsol": 3.88, "LDA": 3.9, "HSE06": 5.53}, "lowest_sites_found": [{"what": "anion vacancy", "bonded_sites": ["Zr", "Zr", "Zr", "Zr"], "nearest_dopant_A": 4.1}]}, "best-oriented polar": {"search": "PET-MAD relaxed 22 starts, of which 17 kept this phase, and r²SCAN+rVV10 refined 3.", "not_found": "In r²SCAN+rVV10 it relaxed to a structure nearer to the tetragonal phase. It ended 0.29 Å rms from the pure tetragonal phase, with 0 atoms over 0.7 Å from its sites, and 20% of the way to the monoclinic phase. That end lies at +11.9 meV per formula unit from the monoclinic phase."}, "non-polar orthorhombic (Pbcn)": {"not_found": "It wasn't found without stress, so it wasn't tried as a film."}}, "r²SCAN+rVV10_structure_of_the_polar_start's_end": {"cell_A": [[10.533, -0.151, -0.247], [-0.337, 10.329, -0.247], [-0.337, -0.151, 10.309]], "fractional_positions": {"Gd": "0.0003 0.0048 0.0204; 0.2466 0.4990 0.2751", "Zr": "0.9948 0.0086 0.5228; 0.0154 0.2469 0.2787; 0.0090 0.2506 0.7889; 0.0173 0.5062 0.0204; 0.9921 0.5039 0.5225; 0.0014 0.7423 0.2711; 0.0048 0.7479 0.7818; 0.2387 0.9893 0.2826; 0.2347 0.9964 0.7675; 0.2780 0.2342 0.0139; 0.2593 0.2379 0.5157; 0.2382 0.4978 0.7626; 0.2642 0.7402 0.0148; 0.2473 0.7430 0.5207; 0.5127 0.0018 0.0156; 0.5153 0.0255 0.5082; 0.4967 0.2685 0.2772; 0.5044 0.2590 0.7629; 0.4999 0.5084 0.0219; 0.5071 0.5233 0.5088; 0.4838 0.7718 0.2801; 0.4910 0.7554 0.7663; 0.7460 0.9781 0.2617; 0.7341 0.9921 0.7639; 0.7525 0.2362 0.9978; 0.7665 0.2441 0.4943; 0.7410 0.5056 0.2697; 0.7342 0.5092 0.7500; 0.7483 0.7382 0.9979; 0.7603 0.7527 0.5058", "O": "0.1756 0.1370 0.1543; 0.1134 0.1164 0.3942; 0.1529 0.1237 0.6409; 0.1198 0.1287 0.8903; 0.0829 0.3879 0.1624; 0.1368 0.3693 0.4300; 0.0661 0.4020 0.6794; 0.1693 0.3767 0.9135; 0.1454 0.6452 0.1405; 0.1014 0.6233 0.3961; 0.1417 0.6292 0.6418; 0.1115 0.6218 0.8902; 0.0882 0.8896 0.1781; 0.1447 0.8739 0.4185; 0.0710 0.8888 0.6635; 0.1533 0.8713 0.9069; 0.4339 0.1353 0.1322; 0.3685 0.1369 0.3839; 0.4039 0.1190 0.6344; 0.3610 0.1002 0.8940; 0.3753 0.3759 0.1506; 0.3921 0.3800 0.4114; 0.3234 0.3481 0.6757; 0.4275 0.3474 0.9154; 0.4056 0.6311 0.1461; 0.3689 0.6449 0.4067; 0.3912 0.6086 0.6499; 0.3550 0.6000 0.9053; 0.3408 0.8738 0.1608; 0.3889 0.8902 0.4086; 0.3253 0.8516 0.6750; 0.4087 0.8471 0.9174; 0.6845 0.0850 0.1089; 0.6173 0.1315 0.3710; 0.6592 0.1426 0.6283; 0.6063 0.1215 0.8789; 0.6450 0.3542 0.1423; 0.6384 0.3872 0.3984; 0.5707 0.4038 0.6502; 0.6710 0.3664 0.8698; 0.6582 0.6081 0.1206; 0.6123 0.6315 0.3718; 0.6438 0.6487 0.6310; 0.5991 0.6193 0.8776; 0.5903 0.8661 0.1499; 0.6402 0.8820 0.3998; 0.5711 0.8972 0.6532; 0.6461 0.8707 0.8928; 0.9091 0.1782 0.1233; 0.8644 0.1156 0.3760; 0.9168 0.1686 0.6160; 0.8574 0.1220 0.8664; 0.8880 0.3733 0.3642; 0.8243 0.4076 0.6111; 0.9128 0.3583 0.9240; 0.9010 0.5873 0.1571; 0.8576 0.6220 0.4001; 0.8917 0.6499 0.6413; 0.8585 0.6126 0.8959; 0.8438 0.8577 0.1374; 0.8936 0.8672 0.3856; 0.8259 0.9164 0.6134; 0.8827 0.8626 0.8733"}}, "notes_on_the_results": {"doubts": ["The cell that is listed as tetragonal is so only on average. It has distorted with the cell's own period, and only 27% of the Hf and Zr that could have eight bonds keep them. An undistorted tetragonal phase would lie higher."]}, "run_times": ["one phase's search with PET-MAD, and its r²SCAN+rVV10 relaxations in our DFT code, 5 runs (95 atoms): 604 to 1,074 s each on 4 vCPUs (AMD EPYC).", "one phase's search with PET-MAD, and its r²SCAN+rVV10 relaxations in our DFT code, 5 runs (95 atoms): 894 to 1,762 s each on 8 vCPUs (AMD EPYC).", "tighter r²SCAN+rVV10 relaxations of the phases in our DFT code, 4 runs (95 atoms): 42 to 187 s each on 8 vCPUs (AMD EPYC, Intel Xeon).", "one phase's r²SCAN+rVV10 relaxations in our DFT code as a clamped film, with starts and steps from PET-MAD, 5 runs (95 atoms): 357 to 804 s each on 8 vCPUs (AMD EPYC, Intel Xeon).", "r²SCAN+rVV10 single points in our DFT code, with a search for lower electronic states and Bader charges (95 atoms): 1,482 s on 8 vCPUs (Intel Xeon).", "the phases, bands and saddle relaxed again in r²SCAN, in our DFT code, with steps from PET-MAD (95 atoms): 693 s on 8 vCPUs (Intel Xeon).", "tighter r²SCAN relaxations of the phases in our DFT code (95 atoms): 293 s on 8 vCPUs (Intel Xeon).", "r²SCAN single points in our DFT code, with a search for lower electronic states (95 atoms): 433 s on 8 vCPUs (AMD EPYC 9755).", "the phases, bands and saddle relaxed again in PBEsol, in our DFT code, with steps from PET-MAD (95 atoms): 146 s on 8 vCPUs (AMD EPYC).", "tighter PBEsol relaxations of the phases in our DFT code (95 atoms): 116 s on 8 vCPUs (AMD EPYC).", "PBEsol single points in our DFT code, with a search for lower electronic states (95 atoms): 183 s on 8 vCPUs (AMD EPYC).", "the phases, bands and saddle relaxed again in LDA, in our DFT code, with steps from PET-MAD (95 atoms): 157 s on 8 vCPUs (AMD EPYC).", "tighter LDA relaxations of the phases in our DFT code (95 atoms): 170 s on 8 vCPUs (Intel Xeon).", "LDA single points in our DFT code, with a search for lower electronic states (95 atoms): 188 s on 8 vCPUs (Intel Xeon).", "HSE06 single points in our DFT code, with a search for lower electronic states (95 atoms): 2,152 s on 16 vCPUs (Intel Xeon)."]}